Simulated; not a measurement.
{"step": "Mo(acac)2* + H* → Mo(acac)* + Hacac*", "abbreviations": {"Hacac": "acetylacetone (enol), C5H8O2", "acac": "acetylacetonate, C5H7O2"}, "face": "Mo(110)", "about": "Part of a network of reactions for the thermal atomic layer deposition of Mo on itself. The slab was cut from the crystal at rev-vdW-DF2's lattice (a = 3.149 Å), and is 6.7 Å thick, with its lowest 50% of atoms held. In rev-vdW-DF2's tests of this slab with Cl, CO and an adatom, a finer k-mesh than the energies' moved an energy of adsorption by up to 0.03 eV (1.5%), a wider cell (where the site was the same) by 0.02 eV (0.8%), and more held layers by 0.02 eV (0.9%), where the percentages are of those energies' mean size. ", "method": "Plane-wave PAW DFT in our DFT code. rev-vdW-DF2 made the structures and vibrations, from starts that learned potentials proposed, and r²SCAN+rVV10, optB88-vdW and RPBE are single points on those structures. optB88-vdW is close kin to rev-vdW-DF2, so their agreement shows little, and RPBE has no dispersion, so it binds large fragments too weakly. A star marks what is adsorbed. Each fragment is alone in its cell on a clean face, where a film that grows is crowded and rough. Energies are electronic, with no zero-point energy unless they say so. The slab is Mo100, with its lowest 50 atoms held, in a cell of 1.75 nm² by 25 Å, with a dipole correction. Its k-mesh is 2×2 shifted for structures and 3×3 for energies, which are extrapolated from a Gaussian smearing of 0.2 eV. Each energy had a search for lower electronic states. rev-vdW-DF2's also tested for a magnet, and the other methods have spin only where it found one. Wavenumbers are with the slab held still, so by the reduced mass the stretch of a bond to one of its atoms is too low, by up to about half where that atom is much the lighter. Reactants and products are each at their lowest found, and apart, from runs that aren't among those timed here. Atoms count as bonded within 1.22 times the sum of their covalent radii plus 0.1 Å, and hollows of different stacking aren't told apart.", "search": "The learned potential PET-MAD began 64 scans, and refined the lowest. Another learned potential climbed from 32 copies of the lowest tops. DFT tried 3 of the lowest paths, and a lower one may exist. Moves between sites and conformers are taken to be faster than the step. One calculator jumped between all these structures, which is the likely cause of any warning on its trajectory's energy.", "known_errors": ["Against 15 barriers of small molecules on Ru, Rh, Ir and NiAl, derived from measurements (three are those of functionals that match molecular beams, one of them RPBE), the mean absolute error was 0.41 eV (46% of the mean size) in rev-vdW-DF2, 0.50 (55%) in r²SCAN+rVV10, 0.35 (39%) in optB88-vdW and 0.16 (18%) in RPBE. On average rev-vdW-DF2 put the 7 from the gas 0.56 eV (77%) too low, the 5 splittings on the surface 0.29 eV (31%) too low and the 3 recombinations 0.28 eV (22%) too high. In rev-vdW-DF2, 29 differences between them of over 0.2 eV (0.87 on average) were 58% off, and 86% had the right sign. So rev-vdW-DF2 missed our pass mark (0.2 eV and 25%, with differences under 50% off and 85% right in sign). RPBE met it. Trends between faces are barely tested. No measured case had a halogen, a precursor or a large ligand, or was on Mo or a silicide.", "In all 26 whole reactions that were checked against tabulated enthalpies (of metal halides, carbonyls and RuO₄), all four methods put the way from the gaseous precursor to the film too far uphill, by a mean 1.6 to 1.9 eV a molecule (47% to 57% of the mean size). Their spread doesn't show this error, and how it's shared among the steps is unknown.", "A random 162 steps were searched again on PET-MAD alone, about three times as hard and from another seed. In rev-vdW-DF2 its top was over 0.1 eV lower (about 14% of a typical barrier) in 24, and that much higher in 11. Only 10 of the lower ones were converged saddles that lead to the products, and those were at most 0.5 eV lower.", "As a test of the program alone, VASP made r²SCAN+rVV10 single points on the same structures for 1099 steps of smaller fragments without spin. Its barriers differed from our DFT code's by a mean 0.004 eV (0.6% of their mean size), and by at most 0.03."], "outcome": "On the lowest proposed path DFT couldn't converge this step's saddle, so the barrier is only an estimate, which may be too high or too low. The top is no stationary point: DFT relaxed it with its reacting coordinates held where PET-MAD's path was highest, and with springs on any other bond within the adsorbate that was about to part. ", "reaction_energy_eV": {"rev-vdW-DF2": 1.55, "r²SCAN+rVV10": 1.68, "optB88-vdW": 1.48, "RPBE": 0.92, "range": "0.76 eV, 54% of their mean size (0.20 eV without RPBE)", "signs": "agree"}, "in_rev-vdW-DF2": {"apart": {"Mo(acac)2*": "Mo to 4 Mo; C to 1 Mo (×6); H to 1 Mo (×4); C to 3 Mo (×2); O to 1 Mo (×4)", "H*": "H to 3 Mo", "Mo(acac)*": "Mo to 4 Mo; C to 1 Mo (×2); O to 2 Mo; C to 2 Mo", "Hacac*": "H to 1 Mo (×2); C to 2 Mo (×2); O to 1 Mo (×2); C to 1 Mo (×2)"}, "at_the_top": {"bonds_to_the_slab_Å": {"Mo1–Mo(s)": [2.48, 2.62, 2.68, 3.02], "C6–Mo(s)": [2.41], "C8–Mo(s)": [2.35, 2.54, 2.6], "C10–Mo(s)": [2.2], "O15–Mo(s)": [2.08], "C20–Mo(s)": [2.27], "O21–Mo(s)": [2.25], "C22–Mo(s)": [2.37], "C24–Mo(s)": [2.4], "O29–Mo(s)": [2.12, 2.37]}, "own_bonds_Å": {"Mo1–C6": 2.31, "C2–C6": 1.52, "Mo1–O7": 2.0, "C6–O7": 1.36, "C6–C8": 1.52, "C8–C10": 1.52, "C10–C11": 1.51, "Mo1–O15": 2.08, "C10–O15": 1.44, "C16–C20": 1.53, "C20–O21": 1.5, "C20–C22": 1.5, "C22–C24": 1.41, "C24–C25": 1.51, "C24–O29": 1.37}, "bader_charge_e": -2.16, "bader_charges_e": {"Mo1": 0.84, "C2": -0.0, "C6": 0.37, "O7": -1.02, "C8": -0.37, "C10": 0.21, "C11": 0.04, "O15": -1.03, "C16": -0.03, "C20": 0.14, "O21": -1.07, "C22": -0.18, "C24": 0.44, "C25": 0.01, "O29": -1.13}, "work_function_eV": {"clean": 4.84, "with_it": 4.07}, "d_band_centre_of_the_bonded_atoms_when_clean_eV": -0.2, "largest_move_of_a_slab_atom_Å": 0.15, "wavenumbers_cm-1": "67 69 90 96 110 125 146 148 153 162 164 186 191 195 212 225 237 244 259 263 276 288 311 349 355 361 375 382 421 448 467 480 486 545 547 575 582 626 724 726 739 768 820 858 884 891 926 969 973 990 992 1001 1009 1027 1072 1104 1107 1116 1140 1166 1188 1305 1305 1320 1338 1346 1377 1404 1413 1414 1415 1427 1433 1439 1451 2715 2730 2842 2881 2891 2907 2908 2941 2942 2954 2985 2996 3018 3020 3511"}}, "notes": ["Whatever has over nine atoms other than H is in a wider cell than the rest. Each energy is taken against its own cell's clean slab."], "run_times": ["a search for a fragment's poses with the learned potential PET-MAD (129 atoms): 1,182 s on 16 vCPUs (AMD EPYC).", "a search for a step's saddles with the learned potential PET-MAD (130 atoms): 5,909 s on 16 vCPUs (AMD EPYC).", "rev-vdW-DF2 search for a saddle and its ends in our DFT code, with the learned potential PET-MAD choosing the steps (130 atoms): 8,951 s on 16 vCPUs (Intel Xeon).", "rev-vdW-DF2 relaxation of a slab in our DFT code (100 atoms): 112 s on 16 vCPUs (AMD EPYC).", "rev-vdW-DF2 single point on a slab in our DFT code, with a search for lower electronic states, 3 runs (100 to 130 atoms): 64 to 723 s each on 16 vCPUs (AMD EPYC).", "r²SCAN+rVV10 single point on a slab in our DFT code, with a search for lower electronic states, 2 runs (100 to 130 atoms): 253 to 637 s each on 16 vCPUs (AMD EPYC, Intel Xeon).", "optB88-vdW single point on a slab in our DFT code, with a search for lower electronic states, 2 runs (100 to 130 atoms): 78 to 119 s each on 16 vCPUs (AMD EPYC).", "RPBE single point on a slab in our DFT code, with a search for lower electronic states, 2 runs (100 to 130 atoms): 63 to 110 s each on 16 vCPUs (AMD EPYC).", "searches for saddles and their ends with a learned potential, and not DFT (130 atoms): 12 s on one shared H100.", "rev-vdW-DF2 force constants of an adsorbate by finite differences in our DFT code, 5 runs (130 atoms): 1,286 to 2,994 s each on 16 vCPUs (AMD EPYC, Intel Xeon)."]}